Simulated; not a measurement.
{"formula": "SrZnOTe", "space_group": "Cmc2_1", "property": "orbital make-up of the electronic states", "method": {"name": "r²SCAN, with Löwdin's projections of the states", "program": "our DFT code", "known_error": "In our tests on 61 crystals, our DFT code and VASP agreed within 0.05 eV on a centre and 1 point on a share nine times in ten, but another choice of orbitals often changes a share by 10 to 60% of itself, and typically moves a centre by 0.1 eV, or by 0.3 for an early metal's d and 0.7 for a metal's p."}, "notes": ["Our DFT code projects the states on free atoms' orbitals, made orthogonal by Löwdin's method, and our own script averages over energy, so counts and shares are approximate.", "A shell's centre is the mean energy of the middle 80% of its filled states, over all its element's atoms, and its marks are the means around their 10% and 90% points. Its count includes its share of the bonds, so a formally empty shell has one too.", "What a shell has below the lowest energy that is counted, as in the 2s bands of N, O and F, is left out, so its count can be short.", "In our tests against measurement (in arXiv:1505.05245 and arXiv:2007.11150), r²SCAN put the d states of Zn and Cd 1.6 to 3.2 eV too high.", "Energies are from the valence-band top, and states are counted down to −12 eV, or −17 for Zn 3d and Te 5s. A shell may have gaps between its marks, so its centre is a mean and needn't be a level. Weight in a distant band can pull a mark far out, and the centre too.", "The shares of the highest filled and the lowest empty state are means over any states that are degenerate with them. Those within 0.3 eV can differ, since a flatter band nearby can outweigh that state.", "The empty d shell of Sr is projected on for the shares, and not for the counts.", "The d shell of Sr is wide enough to take in part of the neighbours' states, so its weight in the filled states can be too high.", "These states are calculated without spin–orbit coupling, which would split Te 5p.", "The remaining notes are on the crystal's structure and ground state.", "The gap of an oxide of Zn, Cd, In or tetravalent Sn in r²SCAN is often half the real one.", "With spin–orbit coupling a gap in r²SCAN is usually too narrow, so it needn't be nearer the real one than the gap without."], "caution": "Some of these results are doubtful; see the notes after them.", "structure": {"cell": {"a": 4.29, "b": 13.762, "c": 6.432}, "sites": [["Sr", "4a", 0, 0.1395, 0], ["Zn", "4a", 0, 0.4486, 0.129], ["O", "4a", 0, 0.4419, 0.4362], ["Te", "4a", 0, 0.1567, 0.5026]], "relaxed_in": "r²SCAN", "starting_structure": "a calculated one from the Open Quantum Materials Database"}, "values": {"filled_shells": {"Zn 3d": {"electrons_per_atom": 9.9, "centre_eV": -6.13, "lower_mark_eV": -6.6, "upper_mark_eV": -5.1}, "O 2p": {"electrons_per_atom": 5.4, "centre_eV": -2.74, "lower_mark_eV": -5.6, "upper_mark_eV": -1.1}, "Te 5s": {"electrons_per_atom": 1.9, "centre_eV": -10.31, "lower_mark_eV": -10.5, "upper_mark_eV": -8.8}, "Te 5p": {"electrons_per_atom": 5.3, "centre_eV": -1.58, "lower_mark_eV": -3.7, "upper_mark_eV": -0.6}}, "shares_within_0.3_eV_of_the_valence_band_top_percent": {"Te 5p": 78, "O 2p": 14, "Zn 3d": 3, "Sr 4d": 2, "the rest": 3}, "shares_within_0.3_eV_of_the_conduction_band_bottom_percent": {"Te 5s": 17, "Te 5p": 8, "Sr 4d": 5, "O 2p": 3, "the rest": 67}, "shares_of_the_highest_filled_state_percent": {"Te 5p": 82, "O 2p": 13, "Zn 3d": 3, "the rest": 2}, "shares_of_the_lowest_empty_state_percent": {"Te 5s": 19, "Te 5p": 5, "Sr 4d": 4, "O 2p": 2, "the rest": 70}}, "ground_state": {"method": "r²SCAN", "program": "our DFT code", "energy_above_hull_meV_per_atom": 47, "magnetic_order": "none"}, "notes_on_the_results": {"notes": ["The rest of the states lies in shells that aren't named, such as most elements' outer s, or in no orbital, as between the atoms. At the conduction-band bottom it is so large that the named shells are a poor description. Most metals' empty p shells aren't projected on, so their neighbours' counts and shares take in part of that weight.", "The remaining notes are on the crystal's structure and ground state.", "Another structure of this formula, one from OQMD in space group P6_3mc, lies 35 meV per atom below the crystal."]}, "run_times": {"this_property": ["Our DFT code, r²SCAN single point with density of states, 2 runs (8 atoms, 144 k-points, 1,764-point k-mesh for the density of states): 31 to 36 s each on 16 vCPUs (AMD EPYC).", "Of these, the runs added for the analysis of the shells (methods run: r²SCAN) used 8.3 vCPU-minutes.", "Of these, the runs added for the analysis of the band edges (methods run: r²SCAN) used 9.6 vCPU-minutes.", "A calculation may also rest on runs that weren't added for it."]}}